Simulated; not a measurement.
{"formula": "Ba3Ga2Sb4", "space_group": "C2/c", "property": "band gap", "method": {"name": "HSE06, without phonons or spin–orbit coupling, but for the values that name the coupling", "program": "dft", "known_error": "In our tests on 27 semiconductors to which it gave under 1 eV, HSE06 missed the measured gap by 0.2 eV on average."}, "notes": ["HSE06's band edges were sought on its k-mesh, at points where the ground state's bands lie at or near their edges, and where its own levels pointed to a narrower gap. So a place that symmetry doesn't fix is usually taken from those bands, and is only rough.", "The change that spin–orbit coupling makes to the gap is from HSE06 made self-consistent with it.", "In our tests on 16 gaps under 4 eV, HSE06 with the coupling was 0.2 eV narrower than measured on average, and it can be 1 eV narrower in an ionic crystal.", "Coordinates of k are in the reciprocal axes of the conventional cell."], "structure": {"cell": {"a": 14.946, "b": 11.566, "c": 7.437, "beta": 90.32}, "sites": [["Ba", "4e", 0, 0.1029, 0.25], ["Ba", "8f", 0.1244, 0.3757, 0.5369], ["Ga", "8f", 0.2038, 0.1178, 0.9278], ["Sb", "8f", 0.1209, 0.321, 0.0238], ["Sb", "8f", 0.1577, 0.0838, 0.5837]], "relaxed_in": "r²SCAN+rVV10", "starting_structure": "a calculated one from the Alexandria database"}, "values": {"band_gap_eV": 0.79, "gap_type": "indirect", "valence_top_at": "Γ", "conduction_bottom_at": "near k = (0.42, 0, 0.04)", "least_direct_gap_eV": 0.9, "least_direct_gap_at": "near k = (0.25, 0, 0.02)", "band_gap_with_spin_orbit_eV": 0.66, "least_direct_gap_with_spin_orbit_eV": 0.79}, "ground_state": {"method": "r²SCAN+rVV10", "program": "dft", "energy_above_hull_meV_per_atom": 46, "band_gap_eV": 0.56, "band_gap_with_spin_orbit_eV": 0.45, "magnetic_order": "none"}, "notes_on_the_results": {"notes": ["At their nearest, the two edges' k-points lie 0.18 Å⁻¹ apart."]}, "run_times": {"this_property": ["HSE06 single point with band energies (18 atoms, 30 k-points, bands at 7 k-points): 43 s on 32 vCPUs (AMD EPYC).", "HSE06 single point with band energies (18 atoms, 9 k-points, bands at 2 k-points): 26 s on 16 vCPUs (Intel Xeon).", "HSE06+SOC single point with band energies (18 atoms, 9 k-points, bands at 2 k-points): 1.9 min on 32 vCPUs (AMD EPYC).", "Together these used 90 vCPU-minutes."]}}